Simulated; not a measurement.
{"formula": "Cu2ZrTeSeS", "space_group": "C2/m", "property": "band gap", "method": {"name": "HSE06, without phonons or spin–orbit coupling, but for the values that name the coupling", "program": "dft", "known_error": "In our tests on nine compounds of Cu with an early transition metal, HSE06 was usually too wide, by 0.3 eV on average, and in two such oxides of Ag it was within 0.25."}, "notes": ["HSE06's band edges were sought on its k-mesh, at points where the ground state's bands lie at or near their edges, and where its own levels pointed to a narrower gap. So a place that symmetry doesn't fix is usually taken from those bands, and is only rough.", "The change that spin–orbit coupling makes to the gap is from HSE06 made self-consistent with it.", "Coordinates of k are in the reciprocal axes of the conventional cell."], "structure": {"cell": {"a": 19.97, "b": 3.934, "c": 7.288, "beta": 103.36}, "sites": [["Cu", "4i", 0.0506, 0, 0.155], ["Cu", "4i", 0.2888, 0, 0.5803], ["Zr", "4i", 0.3604, 0, 0.9678], ["Te", "4i", 0.252, 0, 0.2197], ["Se", "4i", 0.0719, 0, 0.8276], ["S", "4i", 0.4068, 0, 0.6901]], "relaxed_in": "r²SCAN", "starting_structure": "a calculated one from the Open Quantum Materials Database"}, "values": {"band_gap_eV": 0.56, "gap_type": "indirect", "valence_top_at": "Γ", "conduction_bottom_at": "zone-boundary point k = (0, 0, 0.5)", "least_direct_gap_eV": 0.84, "least_direct_gap_at": "near k = (0.67, 0, 0.02)", "band_gap_with_spin_orbit_eV": 0.49, "least_direct_gap_with_spin_orbit_eV": 0.77}, "ground_state": {"method": "r²SCAN", "program": "dft", "energy_above_hull_meV_per_atom": 44, "band_gap_eV": 0.18, "band_gap_with_spin_orbit_eV": 0.14, "magnetic_order": "none"}, "notes_on_the_results": {"notes": ["The coupling changes the ground state's gap by at most a third, and on average narrows its direct gaps by under a third of the least one, so the bands are taken not to be inverted by it."]}, "run_times": {"this_property": ["HSE06 single point with band energies, 15 runs (12 atoms): from 19 s (25 k-points, bands at 11 k-points) to 47 s (80 k-points, bands at 4 k-points) on 16 vCPUs (AMD EPYC), summing to 7.9 min.", "HSE06 single point, 3 runs (12 atoms): from 18 s (25 k-points) to 36 s (80 k-points) on 16 vCPUs (AMD EPYC), summing to 74 s.", "HSE06+SOC single point with band energies, 3 runs (12 atoms, 36 k-points): from 1.9 min (bands at 2 k-points) to 2.3 min (bands at 11 k-points) on 32 vCPUs (AMD EPYC), summing to 6.4 min.", "Together these used 5.9 vCPU-hours."]}}